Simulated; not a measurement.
{"formula": "Mn4FeGa", "space_group": "C2/m", "property": "plasma frequency and Fermi velocity", "method": {"name": "r²SCAN", "program": "The DFT code and BoltzTraP2 26.3.1", "known_error": "In our tests on 28 metals, its plasma frequencies missed the measured ones by 13% in the median and were mostly too high, most of all in the magnets Fe and FeSn, at 1.7 and 2.6 times the measured."}, "notes": ["BoltzTraP2 interpolated the bands from 945 irreducible k-points. The sums over the Fermi surface are at 300 K, without spin–orbit coupling. The plasma frequency is Drude's, unscreened. All electrons are taken to have one mean free path λ, which isn't calculated. Correlations that make electrons heavier are left out.", "These are the figures of the magnetic order that is given, and can change much with that order.", "The remaining notes are on the crystal's structure and ground state.", "r²SCAN puts the magnetic metals Cr, Fe and Co too low in energy beside many of their compounds, so one that has been made can seem unstable, most of all where that element is among its competing phases.", "r²SCAN can give a metal moments that are too large, or that the real one lacks, and can choose the wrong order.", "r²SCAN's large moments on Mn made several metals' volumes over 5% too large in our tests."], "caution": "The crystal's structure or ground state is in some doubt; see the notes after the results.", "values": {"plasma_frequency_eV": 3.3, "rms_fermi_velocity_1e5_m_per_s": 3.95, "resistivity_times_mean_free_path_1e-16_ohm_m2": 19.8, "lowest_plasma_frequency_eV": 1.01, "highest_plasma_frequency_eV": 4.0, "resistivity_times_mean_free_path_along_best_axis_1e-16_ohm_m2": 13.8, "resistivity_times_mean_free_path_along_worst_axis_1e-16_ohm_m2": 115}, "structure": {"cell": {"a": 9.092, "b": 3.158, "c": 5.88, "beta": 108.75}, "sites": [["Mn", "4i", 0.3341, 0, 0.1586], ["Mn", "4i", 0.3351, 0, 0.6772], ["Fe", "2a", 0, 0, 0], ["Ga", "2c", 0, 0, 0.5]], "relaxed_in": "r²SCAN", "starting_structure": "a calculated one from the Alexandria database"}, "ground_state": {"method": "r²SCAN", "program": "dft", "energy_above_hull_meV_per_atom": 4, "magnetic_order": "antiferromagnetic"}, "notes_on_the_results": {"notes": ["The plasma frequency is 4.00 eV along b, 3.96 along c and 1.01 normal to the bc plane, with a root mean square of 3.30.", "The resistivity times λ is 13.8 × 10⁻¹⁶ Ω m² along b, 14.2 along c and 115 normal to the bc plane, with a harmonic mean of 19.8.", "The remaining notes are on the crystal's structure and ground state.", "The crystal's relaxation moved far from the starting structure."]}, "run_times": {"this_property": ["r²SCAN single point with band energies, 6 runs (12 atoms, 540 k-points, spin-polarised): from 24 s (bands at 137 k-points) to 43 s (bands at 473 k-points) on 16 vCPUs (AMD EPYC), summing to 3.3 min.", "BoltzTraP2, band interpolation and Boltzmann transport, 3 runs (12 atoms, 16 bands): from 6 s (137 irreducible k-points) to 10 s (945 irreducible k-points) on 4 vCPUs (Intel Xeon), summing to 22 s.", "Together these used 55 vCPU-minutes."]}}